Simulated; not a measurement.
{"formula": "EuSnF7", "space_group": "P2_1", "property": "effective masses", "method": {"name": "r²SCAN without spin–orbit coupling or phonons, as the bare bands' conductivity masses, averaged over each edge's carriers at 300 K", "program": "The DFT code and BoltzTraP2 26.3.1", "known_error": "We have no test on magnets or on bands as narrow as its electrons' and holes', whose masses depend strongly on the functional, and whose real carriers often hop as small polarons."}, "notes": ["A carrier's mass is the harmonic mean over directions.", "The distance to the next band is the least at one k-point, among the states within 0.1 eV of the edge.", "A density-of-states mass is that of one band with both spins which would hold as many carriers.", "Spin–orbit coupling on its heavy atoms can change the masses markedly.", "The moments are held in their order, which a real crystal may have lost at 300 K. Another order, even of nearly the same energy, can halve or double a heavy mass.", "Values are capped at 50 mₑ. A heavier mass is only rough, and the interpolation's noise can make it far too light.", "The remaining notes are on the crystal's structure and ground state.", "A real form can lie above another if it is made at high pressure or temperature. DFT can also misrank two forms, as r²SCAN puts rutile above anatase, and hcp Co above bcc.", "r²SCAN puts Eu's filled 4f levels too high, which narrows the gap of a compound of divalent Eu or closes it, and its volume can be 5% too small. It also binds trivalent Eu too weakly, by about 0.6 eV for each Eu atom beyond its usual error, in our test against measurement.", "Beside the open 4f shell of trivalent Ce, Eu or Yb, the gap in r²SCAN usually opens at the 4f levels, and was 4 to 8 times too narrow in our tests on five oxides.", "With spin–orbit coupling a gap in r²SCAN is usually too narrow, so it needn't be nearer the real one than the gap without.", "r²SCAN can choose the wrong magnetic order, or give one to a crystal that really has none."], "caution": "Some of these results are doubtful; see the notes after them.", "structure": {"cell": {"a": 6.092, "b": 5.708, "c": 8.239, "beta": 102.32}, "sites": [["Eu", "2a", 0.1575, 0, 0.1887], ["Sn", "2a", 0.3109, -0.0099, 0.7253], ["F", "2a", 0.0567, 0.2078, 0.7111], ["F", "2a", 0.0475, 0.3139, 0.0267], ["F", "2a", 0.1114, 0.7131, 0.7074], ["F", "2a", 0.2634, -0.0009, 0.4822], ["F", "2a", 0.3655, -0.0135, 0.9693], ["F", "2a", 0.4641, 0.7436, 0.2609], ["F", "2a", 0.4403, 0.2684, 0.2692]], "relaxed_in": "r²SCAN", "starting_structure": "a measured one from the Crystallography Open Database"}, "values": {"electron_mass_mₑ": "over 50", "electron_masses_by_direction_mₑ": {"along b": 28, "at 3° from [101]": "over 50", "at 21° from [10−1]": "over 50"}, "electron_density_of_states_mass_mₑ": 16, "effective_density_of_conduction_states_at_300_K_per_cm3": 1.7e+21, "conduction_bottom_at": "Γ", "distance_to_the_next_conduction_band_of_its_spin_eV": 0.0, "distance_to_the_conduction_bottom_of_the_other_spin_eV": 3.74, "hole_mass_mₑ": "over 50", "hole_masses_by_direction_mₑ": {"along b": 34, "at 2° from the normal to the ab plane": "over 50", "at 2° from a": "over 50"}, "hole_density_of_states_mass_mₑ": 17, "effective_density_of_valence_states_at_300_K_per_cm3": 1.8e+21, "valence_top_at": "Γ", "distance_to_the_next_valence_band_of_its_spin_eV": 0.0, "distance_to_the_valence_top_of_the_other_spin_eV": 1.1}, "ground_state": {"method": "r²SCAN", "program": "dft", "energy_above_hull_meV_per_atom": 8, "magnetic_order": "ferromagnetic", "kind_of_order_is_decided_in_this_method": false}, "notes_on_the_results": {"notes": ["Electrons, whose edge lies at Γ: 27.9 mₑ along b, 340 at 3° from [101] and 760 at 21° from [10−1], with a harmonic mean of 75. Their density-of-states mass, that of one band with both spins which would hold as many carriers as all their valleys do, is 16.4 mₑ. At the edge's own wavevector, the next band of its spin lies 0.13 eV higher. Among the states within 0.1 eV of the edge, that vertical distance falls to zero. The other spin's edge lies about 3.74 eV higher.", "Holes, whose edge lies at Γ: 33.7 mₑ along b, 350 at 2° from the normal to the ab plane and 830 at 2° from a, with a harmonic mean of 89. Their density-of-states mass, that of one band with both spins which would hold as many carriers as all their valleys do, is 17.3 mₑ. At the edge's own wavevector, the next band of its spin lies 0.06 eV lower. Among the states within 0.1 eV of the edge, that vertical distance falls to zero. The other spin's edge lies about 1.10 eV lower.", "The gap of these bands, 0.88 eV, is well under HSE06's, 5.04, so their edges may be other states than the real ones, or have other shapes.", "The remaining notes are on the crystal's structure and ground state.", "The crystal lies 8 meV per atom above another structure of this formula, one from the Materials Project in space group P2_1/c.", "Its Eu has a moment of about 6 μB, which marks it as trivalent, or nearly so. The real trivalent ion has no moment in its ground state, since its orbital moment, which is left out here, cancels its spin. r²SCAN also puts its one empty majority-spin 4f level at or just above the Fermi level, which closes any real gap or makes it far too narrow.", "The magnetic order is undecided, since the lowest states are too close to rank with confidence."]}, "run_times": {"this_property": ["r²SCAN single point with band energies, 4 runs (18 atoms, 144 k-points, spin-polarised): from 42 s (bands at 44 k-points) to 1.7 min (bands at 320 k-points) on 16 vCPUs (AMD EPYC), summing to 5.0 min.", "BoltzTraP2, band interpolation and Boltzmann transport (18 atoms, 8 bands, 87 irreducible k-points): 6 s on 4 vCPUs (AMD EPYC).", "Together these used 80 vCPU-minutes."]}}